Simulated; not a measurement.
{"fragment": "NH", "formula": "HN", "face": "Cu(111)", "about": "Part of a network of reactions for the thermal atomic layer deposition of Cu on itself. The slab was cut from the crystal at rev-vdW-DF2's lattice (a = 3.608 Å), and is 6.2 Å thick, with its lowest 50% of atoms held. In rev-vdW-DF2's tests of this slab with Cl, CO and an adatom, a finer k-mesh than the energies' moved an energy of adsorption by up to 0.02 eV (1.4%), a wider cell (where the site was the same) by 0.03 eV (2.2%), and more held layers by 0.04 eV (3.0%), where the percentages are of those energies' mean size.", "method": "Plane-wave PAW DFT. rev-vdW-DF2 made the structures and vibrations, from starts that learned potentials proposed, and r²SCAN+rVV10, optB88-vdW and RPBE are single points on those structures. optB88-vdW is close kin to rev-vdW-DF2, so their agreement shows little, and RPBE has no dispersion, so it binds large fragments too weakly. A star marks what is adsorbed. Each fragment is alone in its cell on a clean face, where a film that grows is crowded and rough. Energies are electronic, with no zero-point energy unless they say so. The slab is Cu64, with its lowest 32 atoms held, in a cell of 0.90 nm² by 22.5 Å, with a dipole correction. Its k-mesh is 2×2 shifted for structures and 4×4 shifted for energies, which are extrapolated from a Gaussian smearing of 0.2 eV. Each energy had a search for lower electronic states. rev-vdW-DF2's also tested for a magnet, and the other methods have spin only where it found one. Free molecules and solids were relaxed in rev-vdW-DF2 too, in cells and meshes of their own, and each method has one cutoff for them and the slab. Atoms count as bonded within 1.22 times the sum of their covalent radii plus 0.1 Å, and hollows of different stacking aren't told apart. Wavenumbers are with the slab held still, so by the reduced mass the stretch of a bond to one of its atoms is too low, by up to about half where that atom is much the lighter.", "search": "The learned potential PET-MAD relaxed 32 starts, which were made by docking it at random sites. It then tried 16 changes to the lowest. Another learned potential relaxed 48 more starts. DFT relaxed 2 of the proposed structures.", "known_errors": ["Against 9 binding energies of H, O and small molecules on Ru, Rh and Ir, derived from measurements, the mean absolute error was 0.33 eV (29% of the mean size) in rev-vdW-DF2, 0.49 (43%) in r²SCAN+rVV10, 0.33 (29%) in optB88-vdW and 0.29 (25%) in RPBE. In rev-vdW-DF2, all of them were too strong. RPBE's error is mostly that of NH₃ and two alkanes, which it binds too weakly or not at all. In rev-vdW-DF2, 7 differences between them of over 0.2 eV (0.61 on average) were 25% off, and 100% had the right sign. So rev-vdW-DF2 missed our pass mark (0.2 eV and 25%, with differences under 50% off and 85% right in sign). Trends between faces are barely tested. No measured case had a halogen, a precursor or a large ligand, or was on Mo or a compound.", "A random 75 early fragments were searched again, about three times as hard and from another seed. In rev-vdW-DF2 that found a state over 0.1 eV lower (3% of a mean formation energy) in 6 of them, by at most 0.8 eV. The larger ones among them had had about 50 to 65 starts on PET-MAD, where later ones have 112."], "formation_energy_eV": {"reaction": "NH3(g) → NH* + H2(g)", "rev-vdW-DF2": 0.68, "r²SCAN+rVV10": 0.55, "optB88-vdW": 0.66, "RPBE": 1.18, "range": "0.63 eV, 82% of their mean size (0.13 eV without RPBE)", "signs": "agree"}, "in_rev-vdW-DF2": {"bonded": "N to 3 Cu", "bonds_to_the_slab_Å": {"N1–Cu(s)": [1.9, 1.9, 1.9]}, "own_bonds_Å": {"N1–H2": 1.02}, "bader_charge_e": -0.73, "bader_charges_e": {"N1": -1.1, "H2": 0.37}, "work_function_eV": {"clean": 5.02, "with_it": 4.79}, "d_band_centre_of_the_bonded_atoms_when_clean_eV": -2.44, "largest_move_of_a_slab_atom_Å": 0.14, "wavenumbers_cm-1": "390 398 489 635 660 3393", "poses_and_their_eV_above_it_on_the_structures_mesh": [["N to 3 Cu", 0.0], ["N to 3 Cu", 0.1]], "structure_Å": "N1 0.00 0.00 1.17; H2 0.00 0.00 2.20; Cu(s) -0.02 -1.56 0.09; Cu(s) -1.36 0.79 0.11; Cu(s) 1.34 0.80 0.09"}, "run_times": ["a search for a fragment's poses with the learned potential PET-MAD (66 atoms): 97 s on 16 vCPUs (Intel Xeon).", "relaxations with a learned potential, and not DFT (66 atoms): 4 s on one shared H100.", "rev-vdW-DF2 relaxation of a slab, 3 runs (64 to 66 atoms): 33 to 289 s each on 16 vCPUs (AMD EPYC, Intel Xeon).", "rev-vdW-DF2 single point on a slab, with a search for lower electronic states, 3 runs (64 to 66 atoms): 61 to 339 s each on 16 vCPUs (AMD EPYC, Intel Xeon).", "r²SCAN+rVV10 single point on a slab, with a search for lower electronic states, 2 runs (64 to 66 atoms): 156 to 265 s each on 16 vCPUs (AMD EPYC, Intel Xeon).", "optB88-vdW single point on a slab, with a search for lower electronic states, 2 runs (64 to 66 atoms): 51 to 63 s each on 16 vCPUs (AMD EPYC).", "RPBE single point on a slab, with a search for lower electronic states, 2 runs (64 to 66 atoms): 38 to 42 s each on 16 vCPUs (AMD EPYC).", "rev-vdW-DF2 force constants of an adsorbate by finite differences in the DFT code (66 atoms): 298 s on 16 vCPUs (Intel Xeon)."]}